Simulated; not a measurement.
{"formula": "Tl2WF7", "space_group": "Cc", "property": "relaxed structure and formation energy", "method": {"name": "r²SCAN+U (U = 3 eV on W)", "program": "dft", "known_error": "On oxides and halides with a U in our tests, it missed measured formation enthalpies by 0.03 eV per atom and volumes by 1% on average. Its competing phases and elements may have used any of our builds. Put on one zero, their energies agreed within 0.13 meV per atom in nine of ten, but about one magnetic run in fifty ended in another state."}, "notes": ["DFT took every step of the relaxation. No distortion of lower symmetry was looked for, except any that an order of spins or orbitals brings, so the crystal may be unstable against one.", "The values with spin–orbit coupling rest on a further run, with no atom moved and the spins started along c. All the others leave it out.", "The hull is built from a list of measured and predicted phases of these elements, in the same method. Most of those were relaxed by a learned potential and then loosely by DFT, which in a few left the potential's cell as it was.", "The energies of the metals with a U, and of O₂, F₂ and Cl₂, each have a shift that is fitted to measured formation enthalpies.", "In our tests on fluorides of Cr and Co, the method favoured the metal's higher valence by about 0.2 eV per metal atom, which bears on the energy above the hull.", "A label such as Tl1 counts that element's sites, in the structure's order.", "The formation energy is relative to hcp Tl, W's fitted energy and F₂'s fitted energy.", "The formation energy isn't corrected for spin–orbit coupling.", "The gap in r²SCAN+U may be too narrow, but a U on Mo or W can also open a gap in a crystal that is really a metal.", "The magnetic orders were compared without spin–orbit coupling, which is strong on W, and can change which is lowest.", "r²SCAN+U can choose the wrong magnetic order, or give one to a crystal that really has none.", "A U can give moments to a compound with one d electron that really has none, as it does the metal SrVO₃, and VO₂, whose ions really pair.", "With a U, an order of the d orbitals can distort a crystal far more than it really does."], "caution": "Some of these results are doubtful; see the notes after them.", "values": {"formation_energy_eV_per_atom": -2.509, "energy_above_hull_meV_per_atom": 0, "band_gap_eV": 2.04, "gap_is_direct": true, "least_direct_gap_eV": 2.04, "density_g_per_cm3": 7.18, "volume_Å3_per_atom": 16.79, "magnetic_order": "ferromagnetic", "kind_of_order_is_decided_in_this_method": false, "net_moment_μB_per_formula_unit": 1.0, "band_gap_with_spin_orbit_eV": 2.0, "dimensions_of_bonding": 3, "is_polar": true, "nearest_neighbours_Å": {"W–F": 1.94, "Tl–F": 2.72}, "neighbours": {"Tl1": "7 F at 2.74 to 3.02 Å [1 more F at 3.34 Å]", "Tl2": "8 F at 2.72 to 3.00 Å [1 more F at 3.58 Å]", "W": "7 F at 1.94 to 1.98 Å", "F1, F2, F3, F4, F5 and F6": "1 W at 1.94 to 1.98 Å and 2 Tl at 2.72 to 2.94 Å", "F7": "1 W at 1.95 Å and 3 Tl (1 at 2.98, 1 at 3.00 and 1 at 3.02 Å)"}, "shortest_distances_of_other_pairs_Å": {"Tl–W": 3.76, "Tl–Tl": 3.93}, "lowest_mixture_of_other_formulas": [{"formula": "TlWF6", "space_group": "R-3", "share_of_atoms": 0.8, "formation_energy_eV_per_atom": -2.643, "structure_is_from": "our own calculations"}, {"formula": "TlF", "space_group": "Pbcm", "share_of_atoms": 0.2, "formation_energy_eV_per_atom": -1.893, "structure_is_from": "the Materials Project"}], "energy_above_that_mixture_meV_per_atom": -16, "lower_form_from_a_second_start": {"space_group": "C2/c", "cell": {"a": 14.087, "b": 6.549, "c": 10.088, "beta": 133.84}, "sites": [["Tl", "8f", 0.1553, 0.1813, 0.2419], ["W", "4e", 0, 0.7051, 0.25], ["F", "4e", 0, 0.3989, 0.25], ["F", "8f", 0.0763, 0.0469, 0.9111], ["F", "8f", 0.0927, 0.3049, 0.6716], ["F", "8f", 0.1595, 0.3778, 0.9896]]}}, "structure": {"cell": {"a": 14.062, "b": 6.815, "c": 9.416, "beta": 131.91}, "sites": [["Tl", "4a", 0, 0.0311, 0], ["Tl", "4a", 0.1562, 0.4511, 0.816], ["W", "4a", 0.332, 0.0665, 0.6445], ["F", "4a", 0.1788, 0.1391, 0.3858], ["F", "4a", 0.2142, 0.1515, 0.0714], ["F", "4a", 0.247, 0.1458, 0.7337], ["F", "4a", 0.3452, 0.3558, 0.6453], ["F", "4a", 0.4091, 0.1116, 0.5358], ["F", "4a", 0.4265, 0.1799, 0.2099], ["F", "4a", 0.4993, 0.1118, 0.8966]], "relaxed_in": "r²SCAN+U (U = 3 eV on W)", "before_relaxation": {"source": "a calculated one from the Alexandria database", "space_group": "C2/c", "cell": {"a": 14.3, "b": 7.19, "c": 10.035, "beta": 131.22}, "sites": [["Tl", "8f", 0.188, 0.0657, 0.2718], ["W", "4e", 0, 0.606, 0.25], ["F", "4e", 0, 0.8833, 0.25], ["F", "8f", 0.0853, 0.3573, 0.0038], ["F", "8f", 0.1096, 0.3801, 0.3555], ["F", "8f", 0.1501, 0.3221, 0.7817]]}}, "notes_on_the_results": {"notes": ["The lowest orders that were compared lie within 1 meV per magnetic atom of each other, so in this method the crystal would order only below about 10 K, if at all, unless other pairs of spins couple more strongly.", "The crystal's relaxation began in space group C2/c with 20 atoms in the primitive cell, and didn't keep that symmetry.", "Through its 7 F, Tl1 shares edges with 3 Tl and 2 W, and corners with 2 Tl and 3 W. Through its 8 F, Tl2 shares a face with 1 W, edges with 3 Tl and 1 W, and corners with 4 Tl and 3 W. Through its 7 F, W shares a face with 1 Tl, edges with 3 Tl, and corners with 6 Tl.", "Started from a learned potential's guess instead, DFT relaxes the crystal into another form, with space group C2/c and 16.78 Å³ per atom, which is 5 meV per atom lower. That form is ferromagnetic, with moments of up to 0.46 μB within atomic spheres.", "Neighbours in that form: Tl has 9 F at 2.66 to 3.25 Å [1 more F at 3.43 Å]. W has 7 F at 1.91 to 2.01 Å. F1 has 1 W at 2.01 Å and 2 Tl at 2.66 Å. F2 has 1 W at 2.00 Å and 3 Tl (1 at 2.83, 1 at 2.88 and 1 at 3.00 Å). F3 has 1 W at 1.94 Å and 3 Tl (1 at 3.01, 1 at 3.17 and 1 at 3.25 Å). F4 has 1 W at 1.91 Å and 2 Tl at 2.88 and 2.89 Å. The shortest Tl–W distance is 3.84 Å and Tl–Tl 3.98 Å.", "The other values and the later notes are of the crystal, and not of that form.", "Another structure of this formula, one built by analogy with a form of Tl₂ReF₇, in space group C2/c, lies 2 meV per atom above the crystal, which counts as a tie, and its volume is about 4% larger.", "The magnetic order is undecided, since the lowest states are too close to rank with confidence.", "Occupations of the d shells' natural orbitals, out of 1 for each spin, with U = 3 eV on W: W, majority 0.97, 0.31, 0.30, 0.28, 0.24 and minority 0.30, 0.28, 0.27, 0.22, 0.17.", "The electrons with a U may settle in several states, and this is the lowest that a search found in this cell. The orbitals with a U have less symmetry than the starting structure, and the atoms were free to follow.", "The band gap is direct, at the zone-boundary point k = (0.5, 0.5, 0). Both edges of the gap belong to the majority spin. The conduction bands are as low at a point near k = (0.67, 0.33, 0.02), to within 0.01 eV. Here k is in the reciprocal axes of the conventional cell."]}, "run_times": {"relaxation_and_ground_state": ["The learned potential PET-MAD, first guess at the structure, which DFT may not use (20 atoms): 23 s on 4 vCPUs (AMD EPYC).", "r²SCAN+U single point, 16 runs (20 atoms): from 12 s (18 k-points, spin-polarised, light settings) to 52 s (36 k-points, spin-polarised) on 4 vCPUs (Intel Xeon), summing to 8.2 min.", "r²SCAN+U single point, 24 runs (spin-polarised): from 10 s (20 atoms, 36 k-points) to 90 s (40 atoms, 64 k-points, light settings) on 16 vCPUs, summing to 12 min.", "r²SCAN+U search for the lowest filling of the orbitals, 5 runs (20 atoms, spin-polarised, light settings): from 17 s (12 k-points) to 7.3 min (2×2×2 k-mesh) on 4 vCPUs (Intel Xeon), summing to 16 min.", "r²SCAN+U relaxation, 12 runs (spin-polarised): from 9 s (20 atoms, 24 k-points, 2 steps) to 4.3 min (40 atoms, 18 k-points, 19 steps) on 16 vCPUs, summing to 14 min.", "r²SCAN+U single point with band energies, 3 runs (20 atoms, spin-polarised): from 21 s (24 k-points, bands at 20 k-points) to 80 s (135 k-points, bands at 69 k-points) on 16 vCPUs (Intel Xeon), summing to 2.4 min.", "r²SCAN+U+SOC single point with band energies (20 atoms, 24 k-points, bands at 20 k-points): 78 s on 16 vCPUs (Intel Xeon).", "Together these used 9.6 vCPU-hours."]}}